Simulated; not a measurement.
{"formula": "Fe2Al4Si5O18", "space_group": "Cccm", "property": "band gap and magnetic moments under pressure", "method": {"name": "r²SCAN+U (U = 2.5 eV on Fe), from cells of slightly less and more volume with the shape and atoms relaxed, at 0 K", "program": "dft", "known_error": "In our tests of r²SCAN on nine mostly stiff crystals without moments, the gap's dE/d ln V was on average 1.0 eV from the measured one and its dE/dP 7 meV per GPa, though a soft crystal's error per GPa can be many times that, and those tests say nothing of a magnet's slopes."}, "notes": ["The remaining notes are on the crystal's structure and ground state.", "In our tests on oxides, the gap in r²SCAN with a U missed measured ones by 0.5 eV on average, and was about as often too wide as too narrow.", "r²SCAN+U can choose the wrong magnetic order, or give one to a crystal that really has none."], "caution": "Some of these results are doubtful; see the notes after them.", "structure": {"cell": {"a": 9.861, "b": 17.274, "c": 9.303}, "sites": [["Fe", "8h", 0, 0.1632, 0.25], ["Al", "8k", 0.25, 0.25, 0.2497], ["Al", "8l", 0.193, 0.0498, 0], ["Si", "4a", 0, 0, 0.25], ["Si", "8l", 0.0793, 0.3097, 0], ["Si", "8l", 0.2334, 0.6346, 0], ["O", "8l", 0.0759, 0.6618, 0], ["O", "8l", 0.1867, 0.3784, 0], ["O", "8l", 0.2488, 0.5435, 0], ["O", "16m", 0.0851, 0.061, 0.1516], ["O", "16m", 0.1041, 0.2553, 0.1421], ["O", "16m", 0.1964, 0.1731, 0.3575]], "relaxed_in": "r²SCAN+U (U = 2.5 eV on Fe)", "starting_structure": "a measured one from the Crystallography Open Database"}, "values": {"gap_slope_with_pressure_meV_per_GPa": -2.3, "gap_slope_with_log_volume_eV": 0.32, "least_direct_gap_slope_with_log_volume_eV": 0.3, "log_moment_slope_with_log_volume": -0.02, "hydrostatic_bulk_modulus_GPa": 135}, "ground_state": {"method": "r²SCAN+U", "program": "dft", "energy_above_hull_meV_per_atom": 6, "band_gap_eV": 3.45, "magnetic_order": "antiferromagnetic", "kind_of_order_is_decided_in_this_method": false}, "notes_on_the_results": {"notes": ["With 2% less and more volume (steps of 0.02 in ln V), and the shape and atoms relaxed, in the same magnetic order, the pressure changes by +2.80 and −2.62 GPa, which is a bulk modulus of 135 GPa. Each 1% of volume changes a by 0.26%, b by 0.25% and c by 0.49%.", "The r²SCAN+U gap changes by −6 meV when squeezed and by +7 meV when stretched, so dE/d ln V is 0.32 eV and dE/dP is −2.3 meV per GPa.", "The gap stays direct, so the least direct gap has nearly the same slope.", "The integral of the spin density's size, which is 0.28 μB per atom, changes by +0.04% when squeezed and by −0.03% when stretched, so d ln m/d ln V is −0.02.", "Its elastic constants didn't settle whether the structure is mechanically stable, and these results are for it with its symmetry kept.", "A slope of under 1 eV in the volume is within the method's error, so even its sign is unsure.", "The remaining notes are on the crystal's structure and ground state.", "The magnetic order is undecided, since the lowest states are too close to rank with confidence.", "The gap depends on the order: in r²SCAN+U and on the same k-points, another state, with a net moment of 4.0 μB per formula unit, has a gap that is 0.16 eV narrower."]}, "run_times": {"this_property": ["r²SCAN+U relaxation in a fixed cell, 6 runs (58 atoms, 72 k-points, spin-polarised): from 88 s (1 step) to 5.7 min (5 steps) on 16 vCPUs (AMD EPYC), summing to 22 min.", "r²SCAN+U single point with band energies, 3 runs (58 atoms, 72 k-points, spin-polarised): from 1.9 min to 2.1 min (both of those: bands at 39 k-points) on 16 vCPUs (AMD EPYC), summing to 6.0 min.", "Together these used 7.6 vCPU-hours."]}}